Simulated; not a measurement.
{"series": "Knocking F off a rearranged form of fluorinated β-Ga₂O₃(010), with terminal F and bridging F, from atom 126", "what_changes": "the kick's angle from the normal, at one azimuth", "about": "These values are gathered from the members' own records, and the series may have further members that aren't given here. A pair of members is compared in the methods that have both. The methods disagree on it if two put it in opposite orders, each by more than any stated margin, and it's otherwise too close to tell if one is within that margin. Signs are counted likewise. A percentage is null where the mean size is within the margin. Agreement between methods doesn't show that they're right.", "quantities": [{"quantity": "the least kick that takes it off, in eV", "methods_and_checks": ["Molecular dynamics in r²SCAN in VASP, on few k-points, with each threshold found to within 3%. Where surfaces are compared, each has one site, chosen for its few bonds to the host, and beside a foreign atom if any is. It needn't be the easiest site. A group's atoms all get the same velocity, and the threshold for a recoil of just one of them could be quite different. A sample was searched again in other functionals. Three thresholds in r²SCAN were checked against electron-beam damage. A threshold's largest part is the energy to free an atom, which was checked by 24 elements' cohesive energies, without zero-point or spin–orbit terms. In r²SCAN those are a mean of 0.36 eV (6%) off, and the differences between elements 0.51 eV (25%), of which 94% have the right sign. The three thresholds meet the marks that were set beforehand, and those differences miss theirs, of 20%. Neither check has a surface of this sort, so it's unchecked."], "members": [{"member": "0°", "r²SCAN": 5.59}, {"member": "25°", "r²SCAN": 5.91}, {"member": "50°", "note": "After a weaker kick it comes back while moving fast sideways, and might then bounce off.", "r²SCAN": 6.89}]}, {"quantity": "the frozen removal energy, in eV", "methods_and_checks": ["In VASP, on few k-points. The energy to take the kicked atoms far away with every atom frozen, theirs and the slab's, as single points on the r²SCAN structure. The slab and the free atoms are each neutral, and each the lowest that a few starting spins led to. The other methods start from r²SCAN's electronic states, and only rVV10 has long-range dispersion. Nothing relaxes, so it's more than a desorption energy. It can't be measured."], "members": [{"member": "0°", "r²SCAN": 5.16, "r²SCAN+rVV10": 5.21, "PBEsol": 5.5, "RPBE": 4.95, "HSE06": 5.06}, {"member": "25°", "r²SCAN": 5.16, "r²SCAN+rVV10": 5.21, "PBEsol": 5.5, "RPBE": 4.95, "HSE06": 5.06}, {"member": "50°", "r²SCAN": 5.16, "r²SCAN+rVV10": 5.21, "PBEsol": 5.5, "RPBE": 4.95, "HSE06": 5.06}], "agreement": {"margin": 0.1, "all methods": {"on_each_member's_sign": {"agree": 3, "disagree": 0}, "on_each_pair's_order": {"agree": 0, "disagree": 0, "too_close_to_tell": 3}}, "r²SCAN+rVV10 against r²SCAN": {"on_each_member's_sign": {"agree": 3, "disagree": 0}, "on_each_pair's_order": {"agree": 0, "disagree": 0, "too_close_to_tell": 3}, "mean_difference": 0.05, "mean_absolute_difference_as_percent_of_the_mean_size": 1.0, "mean_absolute_difference_in_changes_between_members_as_percent_of_their_mean_size": null}, "PBEsol against r²SCAN": {"on_each_member's_sign": {"agree": 3, "disagree": 0}, "on_each_pair's_order": {"agree": 0, "disagree": 0, "too_close_to_tell": 3}, "mean_difference": 0.34, "mean_absolute_difference_as_percent_of_the_mean_size": 6.6, "mean_absolute_difference_in_changes_between_members_as_percent_of_their_mean_size": null}, "RPBE against r²SCAN": {"on_each_member's_sign": {"agree": 3, "disagree": 0}, "on_each_pair's_order": {"agree": 0, "disagree": 0, "too_close_to_tell": 3}, "mean_difference": -0.21, "mean_absolute_difference_as_percent_of_the_mean_size": 4.1, "mean_absolute_difference_in_changes_between_members_as_percent_of_their_mean_size": null}, "HSE06 against r²SCAN": {"on_each_member's_sign": {"agree": 3, "disagree": 0}, "on_each_pair's_order": {"agree": 0, "disagree": 0, "too_close_to_tell": 3}, "mean_difference": -0.1, "mean_absolute_difference_as_percent_of_the_mean_size": 1.9, "mean_absolute_difference_in_changes_between_members_as_percent_of_their_mean_size": null}}}]}